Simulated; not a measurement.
{"formula": "Ca3ZnO4", "space_group": "Pmn2_1", "property": "Seebeck coefficient against doping and temperature", "of": {"carriers": "electrons"}, "method": {"name": "Boltzmann equation at a constant relaxation time, on r²SCAN's bands with spin–orbit coupling", "program": "The DFT code and BoltzTraP2 26.3.1", "known_error": "In our only tests with gaps over 1 eV in r²SCAN, on three oxides and TiCoSb, whose gaps reach 2.2 eV, it fell short of all 14 measured coefficients, typically by a third."}, "notes": ["BoltzTraP2 interpolated the bands from 134 k-points that symmetry leaves distinct, and misses further points near the edges by about 1 meV.", "Each mass is that of one parabolic band with as many electrons and the same conductivity or Seebeck coefficient.", "The values without an axis are for grains of all orientations side by side.", "While one sign of carrier conducts, the coefficient depends on how the relaxation time changes with energy, and not on its length. The second set of values has scattering in proportion to the density of states, which in doped crystals missed measurements by more, nearly always falling short, and sometimes had the wrong sign.", "The highest power factor is sought among the dopings of 10¹⁷ to 10²¹ per cm³ that give the coefficient the carriers' own sign, and leave the Fermi level within 0.5 eV of the gap.", "Doping only moves the Fermi level in the static crystal's bands, which is crude at 10²¹ per cm³. Phonon drag and polarons are left out, and whether the crystal can be so doped or so heated isn't calculated.", "The remaining notes are on the crystal's structure and ground state.", "The gap in r²SCAN is typically 20 to 30% too narrow, by our tests."], "caution": "Some of these results are doubtful; see the notes after them.", "structure": {"cell": {"a": 7.629, "b": 6.614, "c": 4.788}, "sites": [["Ca", "2a", 0, 0.145, 0], ["Ca", "4b", 0.2483, 0.3285, 0.5002], ["Zn", "2a", 0, 0.8238, 0.4704], ["O", "2a", 0, 0.1318, 0.5076], ["O", "2a", 0, 0.819, 0.0384], ["O", "4b", 0.2354, 0.6782, 0.5083]], "relaxed_in": "r²SCAN", "starting_structure": "a calculated one from the Alexandria database"}, "values": {"net_doping_per_cm3": [1e+18, 1e+19, 1e+20, 1e+21], "seebeck_coefficient_microvolt_per_K": {"300 K": [-384, -195, -60, null], "600 K": [-474, -279, -111, null], "900 K": [-528, -331, -151, null]}, "seebeck_coefficient_with_scattering_by_density_of_states_microvolt_per_K": {"300 K": [-334, -153, -37, null], "600 K": [-425, -232, -75, null], "900 K": [-477, -282, -108, null]}, "seebeck_coefficient_by_axis_microvolt_per_K": {"a": {"300 K": [-384, -195, -60, null], "600 K": [-475, -280, -111, null], "900 K": [-528, -332, -151, null]}, "b": {"300 K": [-384, -195, -60, null], "600 K": [-475, -280, -111, null], "900 K": [-528, -332, -151, null]}, "c": {"300 K": [-383, -194, -59, null], "600 K": [-472, -278, -109, null], "900 K": [-526, -330, -149, null]}}, "conductivity_over_relaxation_time_1e18_per_ohm_m_s": {"300 K": [0.065, 0.65, 6.2, null], "600 K": [0.064, 0.63, 6.1, null], "900 K": [0.062, 0.62, 6.0, null]}, "conductivity_over_relaxation_time_by_axis_1e18_per_ohm_m_s": {"a": {"300 K": [0.072, 0.71, 6.8, null], "600 K": [0.07, 0.7, 6.7, null], "900 K": [0.068, 0.68, 6.6, null]}, "b": {"300 K": [0.068, 0.68, 6.5, null], "600 K": [0.066, 0.66, 6.4, null], "900 K": [0.065, 0.65, 6.3, null]}, "c": {"300 K": [0.056, 0.56, 5.2, null], "600 K": [0.054, 0.54, 5.1, null], "900 K": [0.052, 0.52, 5.0, null]}}, "fermi_level_above_the_conduction_band_bottom_eV": {"300 K": [-0.05, 0.02, 0.18, null], "600 K": [-0.15, -0.03, 0.16, null], "900 K": [-0.28, -0.1, 0.14, null]}, "conductivity_mass_in_electron_masses": {"300 K": [0.43, 0.43, 0.46, null], "600 K": [0.44, 0.45, 0.46, null], "900 K": [0.46, 0.46, 0.47, null]}, "seebeck_mass_in_electron_masses": {"300 K": [0.42, 0.43, 0.44, null], "600 K": [0.43, 0.43, 0.44, null], "900 K": [0.43, 0.44, 0.44, null]}, "highest_power_factor_over_relaxation_time_1e10_W_per_m_K2_s": {"300 K": 2.7, "600 K": 7.6, "900 K": 14}, "doping_at_that_power_factor_per_cm3": {"300 K": 2e+19, "600 K": 7e+19, "900 K": 1e+20}, "seebeck_coefficient_at_that_power_factor_microvolt_per_K": {"300 K": -135, "600 K": -134, "900 K": -133}, "gap_of_these_bands_eV": 2.93}, "ground_state": {"method": "r²SCAN", "program": "dft", "energy_above_hull_meV_per_atom": 122, "magnetic_order": "none"}, "notes_on_the_results": {"notes": ["The bands have a gap of 2.93 eV, against a gap of 2.93 eV without spin–orbit coupling.", "Within 0.3 eV of their bottom, the conduction bands have minima at Γ (one valley).", "A null Seebeck coefficient at one doping is where the Fermi level would lie over 0.5 eV beyond the gap, which wasn't calculated.", "The remaining notes are on the crystal's structure and ground state.", "Another structure of this formula, one built by analogy with a form of Ca₃CdO₄, in space group Cmmm, lies 36 meV per atom below the crystal."]}, "run_times": {"this_property": ["r²SCAN+SOC single point with band energies, 3 runs (16 atoms, 54 k-points): from 35 s (bands at 39 k-points) to 70 s (bands at 108 k-points) on 16 vCPUs (Intel Xeon), summing to 2.4 min.", "BoltzTraP2, band interpolation and Boltzmann transport (16 atoms, 30 bands, 134 irreducible k-points): 7 s on 4 vCPUs (Intel Xeon).", "BoltzTraP2, band interpolation and search for valleys (16 atoms, 30 bands, 134 irreducible k-points): 2 s on 4 vCPUs (Intel Xeon).", "Together these used 38 vCPU-minutes."]}}